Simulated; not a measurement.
{"formula": "Cd2SnO4", "space_group": "Pbam", "property": "an insulator's quasiparticle gap, as photoemission measures it", "method": {"name": "G₀W₀, starting from the crystal as relaxed in r²SCAN", "program": "dft", "settings": {"start": "PBE"}, "as_run": ["G₀W₀ from PBE, by the DFT code, on the structure that r²SCAN relaxed in the DFT code, with the screening's full dependence on frequency and without spin–orbit coupling or phonons."], "by_quantity": ["band gap, least direct gap: G₀W₀ from PBE"], "in_general": "One step of many-body perturbation theory corrects a starting functional's band edges for screened exchange and correlation. Excitons, phonons and spin–orbit coupling, which usually lower absorption edges, are left out. Started from r²SCAN it averaged 0.1 eV above 24 simple solids' measured gaps, and started from HSE06 0.3, scattering by 0.2. From r²SCAN, shallow filled d levels left gaps too narrow, by 1.4 eV in CuCl and 0.5 in ZnO, probably partly because our basis is incomplete. The DFT code calculates the quasiparticle levels. Our own scripts extrapolate them in plane waves and k-points, interpolate the corrections onto the crystal's denser bands, and for heavy atoms may estimate spin–orbit coupling from its effect in r²SCAN.", "caveats": ["One step of GW depends on its start. From PBE it usually leaves gaps too narrow, most with shallow filled d levels, or where it more than doubles PBE's gap."]}, "notes": ["G₀W₀ from PBE, by the DFT code, on the structure that r²SCAN relaxed in the DFT code, with the screening's full dependence on frequency and without spin–orbit coupling or phonons."], "structure": {"cell": {"a": 5.586, "b": 9.935, "c": 3.2}, "sites": [["Cd", "4g", 0.06, 0.3233, 0], ["Sn", "2b", 0, 0, 0.5], ["O", "4g", 0.2343, 0.0408, 0], ["O", "4h", 0.1361, 0.8082, 0.5]], "relaxed_in": "r²SCAN", "starting_structure": "a measured one from the Crystallography Open Database"}, "values": {"band_gap_by_G₀W₀_from_PBE_in_eV": 1.84, "least_direct_gap_by_G₀W₀_from_PBE_in_eV": 1.88, "excess_of_the_least_direct_gap_over_the_band_gap_by_G₀W₀_from_PBE_in_eV": 0.04}, "notes_on_the_results": {"notes": ["Band gap by G₀W₀: 1.84 eV, indirect, from the zone-boundary point k = (0, 0, 0.5) to Γ. The least direct gap is 1.88 eV, at Γ. Other k-points, in another valley or along a flat band, lie so near an edge in energy that whether the gap is direct is too close to tell. Taken at face value, the valence band is 0.02 eV lower at the zone-boundary point k = (0, 0.5, 0) than at the zone-boundary point k = (0, 0, 0.5). Here k is in the reciprocal axes of the conventional cell.", "In PBE, G₀W₀'s two edge states lie 0.61 eV apart. With bare exact exchange in place of PBE's exchange and correlation they would lie 9.2 eV apart, so screening takes back 7.4 eV. The quasiparticles' weights Z are 0.74 at the top and 0.81 at the bottom.", "Convergence: 64 k-points, with the screening and the empty bands cut off at 100 eV, give an unconverged 1.39 eV. Extrapolating the mesh, from 30 and 64 points, changes that by +0.03 eV. Extrapolating the basis, by runs with harder PAW files and cutoffs of up to 260 eV on a coarser mesh, and by a remainder that is fitted to higher cutoffs in small cells, changes it by +0.42 eV. The numerical error is about ±0.08 eV, mostly from the basis."], "on_the_method": {"caveats": ["The numerical error is about ±0.08 eV, mostly from the basis."], "uncertainty_of_the_calculation": {"band gap": "0.08 eV"}}}, "run_times": {"this_calculation": ["G₀W₀@PBE quasiparticle energies with their ground state, 4 runs (14 atoms): from 78 s (4 k-points, 481 bands, 100 eV screening cutoff) to 13 min (30 k-points, 481 bands, 100 eV screening cutoff) on 4 vCPUs (Intel Xeon), summing to 22 min.", "G₀W₀@PBE quasiparticle energies with their ground state, 2 runs (14 atoms): 7.5 min (4 k-points, 1,777 bands, 260 eV screening cutoff) and 11 min (64 k-points, 481 bands, 100 eV screening cutoff) on 16 vCPUs.", "r²SCAN single point with band energies, 2 runs (14 atoms, 60 k-points): 6 s (bands at 24 k-points) and 7 s (bands at 1 k-point) on 4 vCPUs.", "r²SCAN+SOC single point with band energies (14 atoms, 60 k-points, with a search for the band edges over many further k-points): 24 s on 16 vCPUs (Intel Xeon).", "Together these used 6.5 vCPU-hours."]}}